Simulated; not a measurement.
{"formula": "Ag2WO4", "space_group": "Fd-3m", "property": "the gap in a hybrid whose share of exact exchange follows the crystal's screening", "method": {"name": "a dielectric-dependent hybrid, starting from the crystal as relaxed in r²SCAN", "program": "dft", "run_in": "DD-r²SCANH with spin–orbit coupling", "in_general": "DD-r²SCANH is r²SCAN with a share 1/ε∞ of exact exchange at every range. Elements beyond Ni bring spin–orbit coupling, except beside some lanthanides. Zero-point motion, narrowing wide gaps by up to 1 eV, is omitted. Allowing for both, over 39 solids (Riemelmoser et al., 2026, Nat. Commun. 17, 8323) its mean error was 0.1 eV for gaps under 4.5 eV and 0.4 above. HSE06 rivals it only below 2 eV. The DFT code gives the permittivity and the levels, and our own scripts find the band edges among them.", "caveats": ["This hybrid has no fitted number, but its authors chose r²SCAN as its base by agreement with measured band gaps, and this crystal may have been among those compared."]}, "notes": ["The DFT code calculated the crystal as relaxed in r²SCAN, with no atom moved, in the dielectric-dependent hybrid DD-r²SCANH, which here is r²SCAN with 23.1% exact exchange at every range.", "That share is the inverse of the electronic permittivity, which by perturbation theory in r²SCAN is 4.34."], "values": {"band_gap_by_DD-r²SCANH_in_eV": 4.1, "excess_of_the_least_direct_gap_over_the_band_gap_by_DD-r²SCANH_in_eV": 0, "electronic_permittivity_by_r²SCAN": 4.34}, "structure": {"origin_choice": 2, "cell": {"a": 9.345}, "sites": [["Ag", "16c", 0, 0, 0], ["W", "8b", 0.375, 0.375, 0.375], ["O", "32e", 0.2646, 0.2646, 0.2646]], "relaxed_in": "r²SCAN", "starting_structure": "a calculated one from the Open Quantum Materials Database"}, "notes_on_the_results": {"notes": ["Band gap in DD-r²SCANH, with spin–orbit coupling: 4.10 eV, direct, at Γ. Without the coupling the band gap is 4.19 eV."]}, "run_times": {"this_calculation": ["r²SCAN DFPT permittivity and Born charges with their ground state (14 atoms, 4×4×4 k-mesh, further k-points of its own for the field's response): 26 s on 4 vCPUs (AMD EPYC).", "r²SCAN-based global hybrid single point (14 atoms, 4×4×4 k-mesh): 47 s on 16 vCPUs (Intel Xeon).", "r²SCAN+SOC single point with band energies (14 atoms, 3×3×3 k-mesh, with a search for the band edges over many further k-points): 9 s on 16 vCPUs (Intel Xeon).", "r²SCAN-based global hybrid+SOC single point (14 atoms, 4×4×4 k-mesh): 4.8 min on 16 vCPUs (Intel Xeon).", "Together these used 93 vCPU-minutes."]}}